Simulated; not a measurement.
{"material": "amorphous Si₃₀Te₇₀ oxide", "nominal_atomic_percent": {"O": 66.67, "Si": 10.0, "Te": 23.33}, "how_its_cells_were_made": "The learned potential PET-MAD-S 1.6 cooled 6 melts of about 100 atoms (starting temperature 3200 to 3800 K) at 70 to 84 K/ps, with its pressure corrected to DFT's, to 45% of their starting temperature, and then to 300 K in a few ps. VASP, in r²SCAN+rVV10 without spin, then relaxed each glass's atoms and volume at 0 K. Springs kept the hot anions from pairing. So fast a quench leaves more disorder than a real glass has, and the composition may really crystallise or unmix.", "cell": "Number 2 of 6. One cell's values scatter about the glass's.", "atoms_in_the_cell": {"O": 66, "Si": 10, "Te": 23}, "structure": {"method": "A learned potential's quench, last relaxed in r²SCAN+rVV10 by our DFT code.", "cubic_cell_side_angstrom": 11.462, "positions_angstrom": {"O": [[5.26, 2.76, 5.73], [11.43, 2.07, 7.48], [9.72, 8.8, 9.02], [7.76, 9.62, 0.59], [9.29, 5.82, 9.76], [10.35, 4.14, 2.55], [2.27, 2.71, 11.37], [2.94, 3.86, 4.99], [1.94, 0.45, 7.04], [2.36, 1.34, 4.5], [10.45, 5.97, 4.72], [10.31, 2.59, 10.05], [4.8, 6.94, 0.74], [9.18, 11.11, 10.36], [7.81, 4.87, 4.85], [3.5, 8.28, 3.09], [4.8, 3.38, 3.23], [2.38, 6.29, 1.99], [1.84, 6.85, 8.54], [2.37, 8.87, 10.25], [5.86, 8.97, 2.19], [4.36, 0.03, 5.86], [7.0, 4.53, 9.86], [8.66, 3.56, 0.52], [1.13, 0.05, 1.85], [5.11, 5.36, 5.09], [6.72, 2.0, 10.63], [7.06, 7.12, 9.14], [6.89, 0.76, 6.06], [5.9, 0.79, 1.54], [11.46, 7.21, 10.53], [5.69, 8.7, 10.7], [9.01, 9.9, 5.36], [6.91, 5.25, 2.08], [9.36, 6.78, 0.75], [2.12, 4.06, 9.04], [4.36, 5.78, 8.28], [5.22, 8.48, 5.47], [8.74, 2.08, 7.9], [8.05, 5.2, 7.55], [11.13, 10.95, 8.09], [1.94, 3.14, 2.61], [7.2, 9.8, 8.84], [9.97, 11.08, 1.45], [9.81, 8.42, 3.19], [0.39, 3.25, 4.73], [11.09, 4.85, 11.4], [1.27, 8.85, 1.22], [8.08, 2.67, 3.17], [6.69, 10.38, 4.23], [6.03, 2.59, 8.18], [0.01, 6.57, 2.21], [3.77, 9.94, 0.98], [4.11, 0.85, 10.79], [7.66, 7.65, 4.88], [4.21, 10.77, 3.44], [11.1, 10.56, 3.86], [3.9, 4.47, 1.03], [1.34, 1.1, 9.51], [5.0, 8.6, 8.17], [11.23, 8.54, 5.52], [2.8, 9.37, 6.72], [1.8, 6.66, 5.04], [0.16, 9.97, 10.65], [4.59, 3.53, 10.17], [10.65, 1.52, 3.0]], "Si": [[4.55, 3.86, 4.77], [7.82, 5.7, 9.07], [11.15, 0.03, 2.52], [6.27, 8.55, 9.17], [10.27, 6.22, 11.0], [1.88, 2.86, 4.26], [4.32, 9.51, 2.42], [10.23, 9.33, 4.48], [6.1, 3.2, 9.7], [0.69, 0.71, 8.08]], "Te": [[10.16, 3.21, 8.28], [7.05, 2.56, 6.58], [0.74, 8.51, 9.31], [6.61, 8.0, 0.75], [3.04, 5.7, 9.55], [4.27, 5.96, 2.23], [9.68, 9.7, 0.16], [3.01, 2.3, 9.6], [7.07, 3.45, 1.77], [1.99, 10.34, 0.17], [2.52, 11.04, 5.47], [3.42, 2.68, 1.51], [5.55, 0.47, 4.38], [5.88, 0.33, 11.24], [7.14, 9.29, 5.72], [6.87, 6.0, 5.88], [10.01, 3.0, 4.01], [9.71, 6.48, 2.81], [1.5, 7.79, 2.81], [10.5, 3.17, 0.51], [0.21, 6.7, 5.95], [9.13, 10.49, 8.52], [3.94, 7.87, 6.74]]}}, "density": {"method": "The volume that VASP's r²SCAN+rVV10 gave after the learned potential's quench.", "known_error": "It was 4% from the measured density (root mean square) in 45 oxide glasses and dense films.", "g_per_cm3": 4.71}, "thermal_conductivity": {"method": "Calculated by the harmonic theory of Allen and Feldman, in r²SCAN+rVV10 without spin, by our plane-wave PAW DFT code. That relaxed the cell's atoms again at its volume, to 0.003 eV/Å, and found its force constants by perturbation theory, at 500 eV and Γ. They were interpolated to 4×4×4 wavevectors, with the long-ranged forces of the Born charges. A mode's diffusivity sums its couplings to the others by the heat flux, and we gave that sum's delta function a Gaussian's standard deviation of 1.1 meV, which is four spacings of the lower half of the modes. The modes have Bose–Einstein statistics, and the structure is frozen at every temperature. Anharmonicity, the long free paths of sound waves, any electrons' heat and a film's interfaces are left out.", "known_error": "It usually reads low, and it failed its check on films. For about 55 bulk oxide glasses at room temperature, it gave a median 0.8 of the measured value, and 0.65 to 1.1 for eight in ten. About a quarter of those were measured as diffusivities, which we multiplied by our own heat capacities. For 19 oxide and nitride films the median was 0.8 too, but that range was 0.5 to 1.6, and it predicted the changes between one laboratory's films no better than assuming none. In–Zn and In–Ga–Zn oxides read 0.45 to 0.75, and no oxide of Hf or Zr could be checked. Other temperatures are nearly unchecked, and the cold values can be much lower still, as Si₃N₄'s was at 100 K.", "cautions": ["Some of these results are doubtful; see the notes after them."], "at_300_k_w_per_m_k": 0.527, "along_x_y_and_z_at_300_k_w_per_m_k": [0.593, 0.519, 0.468], "by_temperature_w_per_m_k": {"100 K": 0.316, "150 K": 0.401, "200 K": 0.457, "250 K": 0.497, "300 K": 0.527, "400 K": 0.566, "500 K": 0.59, "600 K": 0.606}, "notes_on_the_results": {"cautions": ["In this cell, some interpolated modes away from Γ are imaginary, and are left out."]}}, "dielectric_response": {"method": "Perturbation theory in r²SCAN+rVV10 by our DFT code, on a shifted 2×2×2 mesh, with the ions' part from the harmonic modes at Γ. One soft mode can dominate that part in a cell.", "known_error": "These weren't themselves checked against measurements. In 356 oxide cells both constants were a median 2% above those of a method in VASP, whose static constant erred by about 25% against measured oxides. That one was 1.6 to 1.8 times too high for five of nine films with much La or Zr, and only 0.4 to 0.6 of the four highest measured constants, those of Nb₂O₅, SrTa₂O₆, LaLuO₃ and a bismuth borate.", "electronic_dielectric_constant": 3.76, "static_dielectric_constant": 15.1, "mean_born_charges_e": {"O": -2.02, "Si": 3.75, "Te": 4.16}}, "run_times": ["r²SCAN+rVV10 relaxation, perturbation theory with a field and Allen–Feldman sums in our DFT code (99 atoms): 615 s on 16 vCPUs (AMD EPYC)."]}